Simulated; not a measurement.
{"formula": "Cu2Au4Zn3", "space_group": "C2/m", "property": "optical response and colour of a metal", "method": {"name": "r²SCAN", "program": "dft", "known_error": "In our tests on 21 metals, its reflectance near 633 nm missed the measured one by 4 percentage points in the median, but by 19 to 28 in copper, TiN and AuAl₂, and in an earlier test by 38 in VN."}, "notes": ["The spectrum is that of independent particles, without local fields or spin–orbit coupling. The free electrons' damping isn't calculated, but taken as 0.1 eV. The transitions between bands are smeared by 0.1 eV, and their lifetimes, which would smooth peaks and dips, are left out.", "A reflectance is a flat surface's at normal incidence, and the colour is that of its mirror reflection in daylight. They and ε are means over polarisations. The film is free-standing and has that mean ε, and the sunlight is AM1.5G. The sphere is far smaller than the wavelength, and a value for a range is a mean over photon energy.", "r²SCAN puts the filled d bands of Cu and Au too high, so any transitions from them begin too low, in a true metal by some tenths of an eV.", "The lowest plasmon is taken as the first energy at which ε₁ rises through zero with an ε₂ under 2, or under 5 if that zero is sharp."], "structure": {"cell": {"a": 8.719, "b": 3.899, "c": 8.297, "beta": 107.35}, "sites": [["Cu", "4i", 0.3207, 0, 0.7729], ["Au", "4i", 0.0227, 0, 0.335], ["Au", "4i", 0.3372, 0, 0.1123], ["Zn", "2a", 0, 0, 0], ["Zn", "4i", 0.3382, 0, 0.4424]], "relaxed_in": "r²SCAN", "starting_structure": "a calculated one from the Alexandria database"}, "values": {"unscreened_plasma_energy_of_free_electrons_eV": 7.81, "least_unscreened_plasma_energy_over_polarisations_eV": 7.13, "polarisation_of_plasmon_and_onset": "in the direction in which the crystal conducts best", "lowest_plasmon_eV": null, "interband_onset_eV": null, "reflectance_percent": {"450 nm": 53, "550 nm": 67, "633 nm": 82, "650 nm": 84}, "permittivity_at_633_nm": {"ε1": -15, "ε2": 6.7}, "interband_ε2": {"0.5 eV": 84, "0.75 eV": 49, "1 eV": 36, "1.25 eV": 20, "1.5 eV": 10, "2 eV": 6.0, "3 eV": 9.8, "5 eV": 4.8}, "plasmonic_quality_−ε1/ε2_at_633_nm": 2.2, "colour_CIELAB": {"L*": 86, "a*": 5, "b*": 13, "C*": 14}, "sunlight_absorbed_by_an_opaque_piece_percent": 21, "daylight_through_a_10_nm_film_percent": 40, "width_of_hyperbolic_range_eV": 0.0, "absorption_of_a_small_sphere_in_water_um2_per_um3": {"400 to 700 nm": 23, "700 to 1350 nm": 1.4}, "mean_interband_ε2_from_800_to_2500_nm": 37}, "ground_state": {"method": "r²SCAN", "program": "dft", "energy_above_hull_meV_per_atom": 15, "magnetic_order": "none"}, "notes_on_the_results": {"notes": ["The free electrons' plasma energy is 7.81 eV (8.6 at 23° from a, 7.7 along b and 7.1 at 40° from c). The plasmon is given for light polarised in the direction in which the crystal conducts best. That polarisation's ε₁ first rises through zero at 8.16 eV, but with an ε₂ of 3.1 that is too damped to count as a plasmon. With such a loss a zero counts only if its width is under a fifth of its energy, and this one's width is more than that energy. That polarisation has no plasmon up to 21 eV.", "Up to 8 eV, the mean ε₂ of the transitions between bands has a local peak of 9.9 at 3.1 eV. For light polarised in the direction in which the crystal conducts best, the ε₂ of the transitions between bands is already over 1 at 0.3 eV, the lowest energy that is looked at, so no onset is given.", "At 633 nm, depending on the polarisation, the reflectance runs from 81 to 83%, a contrast of 2 points.", "The absorption of a small sphere of it in water has no strong, clear peak between 0.5 and 5 eV, but rises to 92 μm² per μm³ by 5 eV. The sphere's plasmon needs ε₁ near −3.5 and a small ε₂.", "From 7.42 eV to 8 eV, the highest that is looked at, ε₁ is negative for one polarisation and positive for another. But to count as hyperbolic it has to be larger in size than ε₂ in both, and no such range is 0.05 eV wide. Within that stretch it comes nearest at 7.80 eV, where ε is −0.13 + 3.1i at 9° from a and 0.11 + 3.2i along b."]}, "run_times": {"this_property": ["r²SCAN single point with independent-particle optics (9 atoms, 576 k-points, 144-point k-mesh for the optics, 119 bands, k·p interpolation between the k-points): 41 s on 16 vCPUs (AMD EPYC)."]}}